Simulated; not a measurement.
{"series": "The resistance of the Σ17 (223)[1-10] symmetric tilt boundary in cubic conductors", "what_changes": "the conductor, and with it any crystal structure and the boundary's lowest form, such as which element lies on its plane", "about": "These values are gathered from the members' own records, and the series may have further members that aren't given here. A pair of members is compared in the methods that have both. The methods disagree on it if two put it in opposite orders, each by more than any stated margin, and it's otherwise too close to tell if one is within that margin. Signs are counted likewise. A percentage is null where the mean size is within the margin. Agreement between methods doesn't show that they're right.", "quantities": [{"quantity": "the specific resistance at 300 K, in fΩ m²", "methods_and_checks": [{"for": ["Cu (fcc)", "Ag (fcc)", "Al (fcc)", "Nb (bcc)", "Rh (fcc)"], "about": "Landauer transmission from plane-wave DFT, in r²SCAN, PBEsol and LAK (the meta-GGA of Lebeda, Aschebrock and Kümmel), across one flat, ordered boundary that r²SCAN relaxed from potentials' proposals. The resistance leaves out the perfect crystals' ballistic one. This method missed its lab check. As a share of what measured polycrystals show for each boundary crossed, which is itself uncertain by up to twofold, the median resistance of clean coincidence boundaries was about 90% in Al, 20% in Cu and 20% in Ni. Against less certain measurements it was about 50% in Au and 80% in Mo. Aluminium's coherent twin resisted 9 times as much as in its one measurement, in each of two programs. Earlier studies by this method missed too, as real boundaries in bulk metals resisted more than the calculated ones."}, {"for": ["Al3Sc (L12)", "CoSi2 (fluorite)", "NiAl (CsCl type)", "NiSi2 (fluorite)", "RhAl (CsCl type)", "RuAl (CsCl type)", "TiC (rock salt)", "TiN (rock salt)", "ZrN (rock salt)"], "about": "Landauer transmission from plane-wave DFT, in r²SCAN, PBEsol and LAK (the meta-GGA of Lebeda, Aschebrock and Kümmel), across one flat, ordered boundary that r²SCAN relaxed from potentials' proposals. The resistance leaves out the perfect crystals' ballistic one. We found no usable measurement of the resistance of a boundary or fault in such a compound. On elemental metals' clean boundaries this method missed its lab check, as in earlier studies, since real polycrystals resisted up to several times as much."}, {"for": ["Au (fcc)", "Ir (fcc)", "Ta (bcc)", "W (bcc)"], "about": "Landauer transmission from plane-wave DFT, in r²SCAN, PBEsol, LAK (the meta-GGA of Lebeda, Aschebrock and Kümmel) and PBEsol+SOC (with spin–orbit coupling), across one flat, ordered boundary that r²SCAN relaxed from potentials' proposals. The resistance leaves out the perfect crystals' ballistic one. This method missed its lab check. As a share of what measured polycrystals show for each boundary crossed, which is itself uncertain by up to twofold, the median resistance of clean coincidence boundaries was about 90% in Al, 20% in Cu and 20% in Ni. Against less certain measurements it was about 50% in Au and 80% in Mo. Aluminium's coherent twin resisted 9 times as much as in its one measurement, in each of two programs. Earlier studies by this method missed too, as real boundaries in bulk metals resisted more than the calculated ones."}, {"for": ["Co (fcc)", "Ni (fcc)"], "about": "The resistance leaves out the perfect crystals' ballistic one. In a magnet each spin's resistance is found alone, and the two are combined in parallel. This method missed its lab check. As a share of what measured polycrystals show for each boundary crossed, which is itself uncertain by up to twofold, the median resistance of clean coincidence boundaries was about 90% in Al, 20% in Cu and 20% in Ni. Against less certain measurements it was about 50% in Au and 80% in Mo. Aluminium's coherent twin resisted 9 times as much as in its one measurement, in each of two programs. Earlier studies by this method missed too, as real boundaries in bulk metals resisted more than the calculated ones."}, {"for": ["HfN (rock salt)", "TaC (rock salt)"], "about": "Landauer transmission from plane-wave DFT, in r²SCAN, PBEsol, LAK (the meta-GGA of Lebeda, Aschebrock and Kümmel) and PBEsol+SOC (with spin–orbit coupling), across one flat, ordered boundary that r²SCAN relaxed from potentials' proposals. The resistance leaves out the perfect crystals' ballistic one. We found no usable measurement of the resistance of a boundary or fault in such a compound. On elemental metals' clean boundaries this method missed its lab check, as in earlier studies, since real polycrystals resisted up to several times as much."}, {"for": ["Pt (fcc)"], "about": "The resistance leaves out the perfect crystals' ballistic one. This method missed its lab check. As a share of what measured polycrystals show for each boundary crossed, which is itself uncertain by up to twofold, the median resistance of clean coincidence boundaries was about 90% in Al, 20% in Cu and 20% in Ni. Against less certain measurements it was about 50% in Au and 80% in Mo. Aluminium's coherent twin resisted 9 times as much as in its one measurement, in each of two programs. Earlier studies by this method missed too, as real boundaries in bulk metals resisted more than the calculated ones."}, {"for": ["V (bcc)"], "about": "The resistance leaves out the perfect crystals' ballistic one. This method missed its lab check. As a share of what measured polycrystals show for each boundary crossed, which is itself uncertain by up to twofold, the median resistance of clean coincidence boundaries was about 90% in Al, 20% in Cu and 20% in Ni. Against less certain measurements it was about 50% in Au and 80% in Mo. Aluminium's coherent twin resisted 9 times as much as in its one measurement, in each of two programs. Earlier studies by this method missed too, as real boundaries in bulk metals resisted more than the calculated ones."}], "members": [{"member": "Cu (fcc)", "r²SCAN": 0.138, "PBEsol": 0.138, "LAK": 0.142}, {"member": "Ag (fcc)", "note": "A lower candidate was set aside, since its grains had distorted to their middles or its relaxation hadn't ended.", "r²SCAN": 0.163, "PBEsol": 0.18, "LAK": 0.154}, {"member": "Al (fcc)", "r²SCAN": 0.355, "PBEsol": 0.299, "LAK": 0.371}, {"member": "Al3Sc (L12)", "r²SCAN": 1.57, "PBEsol": 1.55, "LAK": 1.59}, {"member": "Au (fcc)", "r²SCAN": 0.203, "PBEsol": 0.219, "LAK": 0.188, "PBEsol+SOC": 0.245}, {"member": "Co (fcc)"}, {"member": "CoSi2 (fluorite)", "note": "Its disturbed atoms lie in separate layers, or spread over more than 9 Å, so it may include a fault beside the named boundary, and its values are those of the whole. Few or none of the search's random starts led straight to this form, so a lower one may well exist. The bicrystal in which it was searched was distorted even in its grains' middles, so thicker grains may have another form. Most of that bicrystal's atoms fit neither grain, so this is a wide layer, whose form may depend on the cell.", "r²SCAN": 2.7, "PBEsol": 2.6, "LAK": 2.81}, {"member": "HfN (rock salt)", "note": "Few or none of the search's random starts led straight to this form, so a lower one may well exist. In the transmission's longer slab r²SCAN leaves a force of 0.13 eV/Å on a relaxed atom.", "r²SCAN": 3.35, "PBEsol": 2.87, "LAK": 3.62, "PBEsol+SOC": 2.93}, {"member": "Ir (fcc)", "note": "In the transmission's longer slab r²SCAN leaves a force of 0.12 eV/Å on a relaxed atom.", "r²SCAN": 0.535, "PBEsol": 0.519, "LAK": 0.563, "PBEsol+SOC": 0.557}, {"member": "Nb (bcc)", "note": "In the transmission's longer slab r²SCAN leaves a force of 0.11 eV/Å on a relaxed atom.", "r²SCAN": 0.528, "PBEsol": 0.515, "LAK": 0.545}, {"member": "Ni (fcc)"}, {"member": "NiAl (CsCl type)", "r²SCAN": 0.632, "PBEsol": 0.606, "LAK": 0.667}, {"member": "NiSi2 (fluorite)", "note": "Few or none of the search's random starts led straight to this form, so a lower one may well exist. The bicrystal in which it was searched was distorted even in its grains' middles, so thicker grains may have another form.", "r²SCAN": 3.84, "PBEsol": 3.09, "LAK": 4.43}, {"member": "Pt (fcc)"}, {"member": "Rh (fcc)", "note": "In the transmission's longer slab r²SCAN leaves a force of 0.11 eV/Å on a relaxed atom.", "r²SCAN": 0.368, "PBEsol": 0.374, "LAK": 0.36}, {"member": "RhAl (CsCl type)", "r²SCAN": 3.09, "PBEsol": 2.95, "LAK": 3.34}, {"member": "RuAl (CsCl type)", "r²SCAN": 0.899, "PBEsol": 0.873, "LAK": 0.941}, {"member": "Ta (bcc)", "note": "The bicrystal in which it was searched was distorted even in its grains' middles, so thicker grains may have another form. In the transmission's longer slab r²SCAN leaves a force of 0.12 eV/Å on a relaxed atom.", "r²SCAN": 0.601, "PBEsol": 0.572, "LAK": 0.644, "PBEsol+SOC": 0.586}, {"member": "TaC (rock salt)", "note": "In the transmission's longer slab r²SCAN leaves a force of 0.21 eV/Å on a relaxed atom.", "r²SCAN": 1.25, "PBEsol": 1.2, "LAK": 1.26, "PBEsol+SOC": 1.21}, {"member": "TiC (rock salt)", "note": "Few or none of the search's random starts led straight to this form, so a lower one may well exist. In the transmission's longer slab r²SCAN leaves a force of 0.14 eV/Å on a relaxed atom.", "r²SCAN": 11.7, "PBEsol": 11.9, "LAK": 11.1}, {"member": "TiN (rock salt)", "note": "In the transmission's longer slab r²SCAN leaves a force of 0.18 eV/Å on a relaxed atom.", "r²SCAN": 1.13, "PBEsol": 1.08, "LAK": 1.16}, {"member": "V (bcc)"}, {"member": "W (bcc)", "note": "In the transmission's longer slab r²SCAN leaves a force of 0.15 eV/Å on a relaxed atom.", "r²SCAN": 1.29, "PBEsol": 1.16, "LAK": 1.54, "PBEsol+SOC": 1.38}, {"member": "ZrN (rock salt)", "note": "In the transmission's longer slab r²SCAN leaves a force of 0.15 eV/Å on a relaxed atom.", "r²SCAN": 2.96, "PBEsol": 2.61, "LAK": 3.16}]}]}